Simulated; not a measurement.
{"formula": "LaInS3", "space_group": "Pnma", "property": "refractive index and optical absorption", "method": {"name": "r²SCAN by independent particles, moved to HSE06's gap, without excitons, local fields, phonons or spin–orbit coupling", "program": "dft", "known_error": "In our tests on 54 crystals with direct gaps over 1.2 eV, it missed the refractive index measured below the gap by 3% on average, while Abbe numbers were about a quarter too high, and absorption near the edge was often only half the measured."}, "notes": ["r²SCAN misplaces the f levels of La, so the transitions from or to them are unreliable.", "The onsets share the error of HSE06's gap. In our tests on 150 semiconductors to which it gave 1 to 4 eV, HSE06 missed the measured gap by 0.3 eV on average, and was up to about 1 eV too narrow in ionic ones.", "Coordinates of k are in the reciprocal axes of the conventional cell.", "The remaining notes are on the crystal's structure and ground state.", "The gap in r²SCAN is typically 20 to 30% too narrow, by our tests."], "caution": "Some of these results are doubtful; see the notes after them.", "values": {"refractive_index_at_long_wavelengths": 2.76, "electronic_permittivity": 7.6, "refractive_index_at_589_nm": 3.04, "refractive_index_at_589_nm_by_polarisation": {"along a": 3.06, "along b": 3.05, "along c": 3.01}, "birefringence_at_long_wavelengths": 0.055, "birefringence_at_589_nm": 0.049, "abbe_number": null, "onset_of_direct_absorption_at_1_per_μm_eV": 2.21, "onset_above_band_gap_eV": 0.42, "onset_of_direct_absorption_at_10_per_μm_eV": 3.15, "direct_absorption_at_589_nm_per_μm": 0.083, "efficiency_of_an_ideal_solar_cell_0.5_μm_thick_by_direct_absorption_percent": 14.2}, "structure": {"cell": {"a": 8.061, "b": 4.034, "c": 13.656}, "sites": [["La", "4c", 0.0942, 0.25, 0.1692], ["In", "4c", 0.3387, 0.25, 0.9414], ["S", "4c", 0.1824, 0.25, 0.783], ["S", "4c", 0.3491, 0.25, 0.5118], ["S", "4c", 0.4756, 0.25, 0.1151]], "relaxed_in": "r²SCAN", "starting_structure": "a calculated one from the Open Quantum Materials Database"}, "ground_state": {"method": "r²SCAN", "program": "dft", "energy_above_hull_meV_per_atom": 20, "magnetic_order": "none"}, "notes_on_the_results": {"notes": ["Every transition is moved up by 0.49 eV, which makes the least direct gap 2.01 eV, as in HSE06. The band gap in HSE06 is 1.79 eV, and without phonons nothing is absorbed between the two.", "The transition across r²SCAN's least direct gap, at a point near k = (0.33, 0, 0), is weak: its Kane energy 2|p|²/m is 0.02 eV, as a mean over polarisations (0.00 along a, 0.00 along b and 0.05 along c). The first transition at that point whose mean Kane energy is 1 eV or more lies 1.87 eV higher.", "Some polarisation reaches 1 per μm at 2.18 eV, and at 2.46 eV all of them do, a spread of 0.28 eV. By axis, it is first reached at 2.18 eV along a, 2.46 eV along b and 2.24 eV along c.", "Up to 9 eV, the mean ε₂, smoothed, has a peak of 12 at 5.3 eV.", "Light of 589 nm lies above the direct gap, so the index there is the real part of a complex one, which we haven't tested and which can change fast with the wavelength. The mean index rises by 0.2208 from 656 to 486 nm, for an Abbe number of 9.3, which doesn't count, since the crystal absorbs at or near those wavelengths.", "Sunlight (AM1.5G) offers 19.9 mA/cm² above the band gap of 1.79 eV, of which a film 500 nm thick on a mirror, with no reflection at its front, absorbs 10.5 by direct transitions. With only the radiative loss of a perfect absorber with that gap, a film's efficiency would be 14.2%."]}, "run_times": {"this_property": ["HSE06 single point with band energies (20 atoms, 32 k-points, bands at 4 k-points): 36 s on 32 vCPUs (AMD EPYC).", "r²SCAN single point with independent-particle optics, 2 runs (20 atoms, 36 k-points): 32 s (1 k-point for the optics, 82 empty bands) and 13 min (132 empty bands) on 4 vCPUs (AMD EPYC).", "Together these used 73 vCPU-minutes."]}}